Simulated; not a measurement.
{"formula": "Ba4PdCu3", "space_group": "Pmm2", "property": "orbital make-up of the electronic states", "method": {"name": "r²SCAN, with Löwdin's projections of the states", "program": "our DFT code", "known_error": "In our tests on 61 crystals, our DFT code and VASP agreed within 0.05 eV on a centre and 1 point on a share nine times in ten, but another choice of orbitals often changes a share by 10 to 60% of itself, and typically moves a centre by 0.1 eV, or by 0.3 for an early metal's d and 0.7 for a metal's p."}, "notes": ["Our DFT code projects the states on free atoms' orbitals, made orthogonal by Löwdin's method, and our own script averages over energy, so counts and shares are approximate.", "A shell's centre is the mean energy of the middle 80% of its filled states, over all its element's atoms, and its marks are the means around their 10% and 90% points. Its count includes its share of the bonds, so a formally empty shell has one too.", "Energies are from the Fermi level, and states are counted down to −12 eV, or −17 for Ba 5p. A shell may have gaps between its marks, so its centre is a mean and needn't be a level. Weight in a distant band can pull a mark far out, and the centre too.", "Densities of states are of both spins, and are converged to about 5%, except beside narrow peaks and in dips. Those at the Fermi level are averaged over about 0.1 eV, so beside a steep edge they take in its tail.", "The rest of the states lies in shells that aren't named, such as most elements' outer s, or in no orbital, as between the atoms. Most metals' empty p shells aren't projected on, so their neighbours' counts and shares take in part of that weight.", "The empty d shell of Ba is projected on for the shares, and not for the counts.", "The d shell of Ba is wide enough to take in part of the neighbours' states, so its weight at the Fermi level can be too high.", "These states are calculated without spin–orbit coupling, which would split Ba 5p."], "structure": {"cell": {"a": 4.536, "b": 4.545, "c": 12.572}, "sites": [["Ba", "1a", 0, 0, 0], ["Ba", "1b", 0, 0.5, 0.2768], ["Ba", "1c", 0.5, 0, 0.5144], ["Ba", "1d", 0.5, 0.5, 0.7788], ["Pd", "1a", 0, 0, 0.7009], ["Cu", "1b", 0, 0.5, 0.5923], ["Cu", "1c", 0.5, 0, 0.1824], ["Cu", "1d", 0.5, 0.5, 0.0929]], "relaxed_in": "r²SCAN", "starting_structure": "a calculated one from the Alexandria database"}, "values": {"filled_shells": {"Ba 5p": {"electrons_per_atom": 6.0, "centre_eV": -14.26, "lower_mark_eV": -14.6, "upper_mark_eV": -14.0}, "Pd 4d": {"electrons_per_atom": 9.7, "centre_eV": -2.75, "lower_mark_eV": -3.5, "upper_mark_eV": -1.9}, "Cu 3d": {"electrons_per_atom": 9.9, "centre_eV": -2.83, "lower_mark_eV": -3.3, "upper_mark_eV": -2.2}}, "states_at_the_fermi_level_per_eV_per_atom": 0.75, "mean_states_per_eV_per_atom_in_ranges_from_the_fermi_level": {"−1.5 to 0 eV": 0.48, "−0.3 to 0 eV": 0.7, "0 to 0.3 eV": 0.71, "0 to 1.5 eV": 1.12}, "shares_at_the_fermi_level_percent": {"Ba 5d": 62, "Cu 3d": 3, "Pd 4d": 2, "the rest": 32}, "states_at_the_fermi_level_per_eV_per_atom_of_its_element": {"Ba 5d": 0.94, "Pd 4d": 0.14, "Cu 3d": 0.065}}, "ground_state": {"method": "r²SCAN", "program": "our DFT code", "energy_above_hull_meV_per_atom": 54, "magnetic_order": "none"}, "notes_on_the_results": {"notes": ["Within 1.5 eV of the Fermi level the density of states, per eV and atom and averaged over about 0.1 eV, is highest (1.74) at +1.10 eV. Within 1.5 eV of the Fermi level it is lowest (0.091) at −0.80 eV."]}, "run_times": {"this_property": ["Our DFT code, r²SCAN single point with density of states, 2 runs (8 atoms, 192 k-points, 1,350-point k-mesh for the density of states): 62 to 71 s each on 16 vCPUs (AMD EPYC).", "Of these, the runs added for the analysis of the shells (methods run: r²SCAN) used 19 vCPU-minutes.", "Of these, the runs added for the analysis of the Fermi level (methods run: r²SCAN) used 17 vCPU-minutes.", "A calculation may also rest on runs that weren't added for it."]}}